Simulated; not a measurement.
{"formula": "Ca(BH4)2", "space_group": "Fddd", "property": "elastic stiffness", "method": {"name": "r²SCAN, from the stresses under small strains with the atoms relaxed, at 0 K", "program": "dft", "known_error": "In our tests of r²SCAN on semiconductors and insulators without moments, the bulk modulus was typically 6% from the measured one (167 crystals), and the shear modulus 4%, mostly too high (57)."}, "notes": ["The remaining notes are on the crystal's structure and ground state.", "The gap in r²SCAN is typically 20 to 30% too narrow, by our tests."], "caution": "Some of these results are doubtful; see the notes after them.", "values": {"bulk_modulus_GPa": null, "shear_modulus_GPa": null, "young_modulus_GPa": null, "poisson_ratio": null, "elastically_stable": null, "elastic_constants_GPa": null, "density_g_per_cm3": 1.11}, "measured": ["Measured on Ca(BH4)2 (phase not stated): density 1.069 g/cm³."], "structure": {"origin_choice": 2, "cell": {"a": 7.351, "b": 8.746, "c": 12.969}, "sites": [["Ca", "8a", 0.125, 0.125, 0.125], ["B", "16g", 0.125, 0.125, 0.3487], ["H", "32h", 0.0119, 0.3719, 0.205], ["H", "32h", 0.1108, 0.0126, 0.4031]], "relaxed_in": "r²SCAN", "starting_structure": "a calculated one from the Materials Project"}, "ground_state": {"method": "r²SCAN", "program": "dft", "energy_above_hull_meV_per_atom": 0, "magnetic_order": "none"}, "notes_on_the_results": {"notes": ["A strain of about 1% moves atoms by up to 0.35 Å, too far for the stresses to be taken as linear in it, so there are no reliable elastic constants. The crystal is very soft along that motion, or unstable. Atoms of the site H2, counting that element's sites in the structure's order, move furthest, one of them roughly along [11−1], under the strain ε₂ = −1%, ε₅ = +1.5% (x along a and y in the plane of a and b).", "A linear fit to the stresses all the same gives, in GPa, C₁₁ = 35.1, C₁₂ = 23.5, C₁₃ = 9.4, C₂₂ = 32.5, C₂₃ = 2.7, C₃₃ = 32.9, C₄₄ = 11.6, C₅₅ = −2.5, C₆₆ = 25.9 (atoms relaxed under strains of about 1%, x along a and y in the plane of a and b). By those the crystal would be mechanically unstable, but such a fit can't show that it is. These numbers may be far off, and don't count as results.", "The remaining notes are on the crystal's structure and ground state.", "The crystal's relaxation began in space group Fdd2 with 22 atoms in the primitive cell, and ended within 0.03 Å of the higher symmetry of space group Fddd."]}, "run_times": {"this_property": ["r²SCAN relaxation in a fixed cell for the elastic constants, 6 runs (22 atoms, 96 k-points): from 8 s (4 steps) to 19 s (8 steps) on 16 vCPUs (AMD EPYC), summing to 74 s."]}}